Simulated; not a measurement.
{"formula": "SrF2", "space_group": "Fm-3m", "property": "the gap in a hybrid whose exact exchange follows the crystal's screening at every distance", "method": {"name": "a range-separated dielectric-dependent hybrid, starting from the crystal as relaxed in r²SCAN", "program": "dft", "run_in": "DD-RSH-CAM with spin–orbit coupling", "in_general": "DD-RSH-CAM (Chen et al., 2018, Phys. Rev. Materials 2, 073803) has full exact exchange at short range, and at long range a share 1/ε∞, by r²SCAN. Elements beyond Ni bring spin–orbit coupling, except beside some lanthanides. Zero-point motion is omitted. On 37 semiconductors without O or Cu, at measured cells, its mean error was 0.16 eV, and plain HSE06's 0.22. Many oxides' gaps are 0.5 to 1 eV too wide. The DFT code gives the permittivity, the screening and the levels. Our own scripts fit the range, and find the band edges, taking levels between the k-mesh's points from a like hybrid of shorter range.", "caveats": ["DD-RSH-CAM tends to overestimate gaps over 10 eV. In our tests four that it put at 13.7 to 23.7 eV were 0.6 to 2.1 eV too wide, with zero-point motion allowed for."]}, "notes": ["The DFT code calculated the crystal as relaxed in r²SCAN, with no atom moved, and made its orbitals self-consistent in the dielectric-dependent hybrid DD-RSH-CAM. Here its share of exact exchange falls from 100% at short range to 46.3% at long range, and the rest is PBE's. The share is half way down when two electrons are 0.33 Å apart.", "The share at long range is the inverse of the electronic permittivity, which by perturbation theory in r²SCAN is 2.16.", "DD-RSH-CAM tends to overestimate gaps over 10 eV. In our tests four that it put at 13.7 to 23.7 eV were 0.6 to 2.1 eV too wide, with zero-point motion allowed for."], "structure": {"cell": {"a": 5.791}, "sites": [["Sr", "4a", 0, 0, 0], ["F", "8c", 0.25, 0.25, 0.25]], "relaxed_in": "r²SCAN", "starting_structure": "a measured one from the Crystallography Open Database"}, "values": {"band_gap_by_DD-RSH-CAM_in_eV": 13.03, "excess_of_the_least_direct_gap_over_the_band_gap_by_DD-RSH-CAM_in_eV": 0.03, "electronic_permittivity_by_r²SCAN": 2.16, "inverse_range_of_the_screening_in_Å⁻¹": 1.46}, "notes_on_the_results": {"notes": ["The inverse range, μ = 1.46 Å⁻¹, is fitted to the screening, as calculated at 180 wavevectors in the random-phase approximation on r²SCAN's bands.", "Band gap in DD-RSH-CAM, with spin–orbit coupling: 13.03 eV, indirect, from X to Γ. The least direct gap is 13.06 eV, at Γ. Without the coupling the band gap is the same."]}, "run_times": {"this_calculation": ["r²SCAN DFPT permittivity and Born charges with their ground state (3 atoms, 6×6×6 k-mesh): 5 s on 4 vCPUs (Intel Xeon).", "RPA@r²SCAN dielectric matrix at one q-point with its ground state (3 atoms, 2×2×2 k-mesh, 436 empty bands, 150 eV screening cutoff): 2 s on 4 vCPUs (Intel Xeon).", "DD-RSH-CAM single point (3 atoms, 5×5×5 k-mesh): 3 s on 16 vCPUs (Intel Xeon).", "DD-RSH-CAM's screened stand-in single point with band energies (3 atoms, 5×5×5 k-mesh, bands at 4 k-points): 6 s on 16 vCPUs (AMD EPYC).", "r²SCAN+SOC single point with band energies (3 atoms, 5×5×5 k-mesh, with a search for the band edges over many further k-points): 8 s on 4 vCPUs (Intel Xeon).", "DD-RSH-CAM+SOC single point (3 atoms, 5×5×5 k-mesh): 8 s on 16 vCPUs (Intel Xeon).", "DD-RSH-CAM's screened stand-in+SOC single point with band energies (3 atoms, 5×5×5 k-mesh, bands at 1 k-point): 9 s on 16 vCPUs (Intel Xeon).", "Together these used 7.9 vCPU-minutes."]}}